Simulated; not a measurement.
{"formula": "Na2PtSe2", "space_group": "Cmc2_1", "property": "piezoelectric response", "method": {"name": "r²SCAN, from the Berry phases and stresses of strained cells, the Born charges and the vibrations at Γ, at 0 K", "program": "dft", "known_error": "In our tests of r²SCAN on three crystals like wurtzite, d₃₃ was 2 to 20% from the measured one, and a soft crystal's coefficients, or those whose electrons' and atoms' parts largely cancel, can be much further off."}, "notes": ["The coefficients are the independent ones of one domain, in Voigt's notation, with x along a and y in the plane of a and b. e is for a held strain, and d for a free crystal. Both change sign in the inverted crystal.", "The values leave out spin–orbit coupling.", "The remaining notes are on the crystal's structure and ground state.", "The gap in r²SCAN is typically 20 to 30% too narrow, by our tests."], "caution": "Some of these results are doubtful; see the notes after them.", "structure": {"cell": {"a": 3.709, "b": 10.748, "c": 11.309}, "sites": [["Na", "4a", 0, 0.0618, 0], ["Na", "4a", 0, 0.3253, 0.2287], ["Pt", "4a", 0, 0.3632, 0.882], ["Se", "4a", 0, 0.0511, 0.2611], ["Se", "4a", 0, 0.2225, 0.503]], "relaxed_in": "r²SCAN", "starting_structure": "a calculated one from the Materials Project"}, "values": {"largest_longitudinal_e_C_per_m2": 0.14, "largest_longitudinal_d_pC_per_N": 3.1, "largest_shear_d_pC_per_N": 3.1, "size_of_hydrostatic_d_pC_per_N": 3.0, "largest_longitudinal_g_mV_m_per_N": 29.5, "largest_thickness_coupling_k2_percent": 0.4, "largest_shear_thickness_coupling_k2_percent": 0.2, "largest_clamped_film_e31f_C_per_m2": 0.1, "largest_harvesting_figure_GPa": 0.11, "e_C_per_m2": {"e15": -0.02, "e24": -0.04, "e31": 0.04, "e32": 0.08, "e33": 0.14}, "d_pC_per_N": {"d15": -2.3, "d24": -2.5, "d31": -0.2, "d32": 0.2, "d33": 3.1}, "elastic_constants_GPa": {"C11": 125, "C12": 23.7, "C13": 20.4, "C22": 49.6, "C23": 24.5, "C33": 47.1, "C44": 17.1, "C55": 7.3, "C66": 11.7}}, "ground_state": {"method": "r²SCAN", "program": "dft", "energy_above_hull_meV_per_atom": 0, "magnetic_order": "none"}, "notes_on_the_results": {"notes": ["The longitudinal e is largest in size along c, at +0.14 C/m². Of that, −0.01 comes from the electrons with the atoms held, and +0.15 from the atoms' shifts, to which the vibration at 97 cm⁻¹ (85% Na and 12% Pt, by kinetic energy) gives +0.16.", "A plate's most nearly longitudinal thickness vibration has a coupling k² of up to 0.4%, with the plate's normal along c. Along it, the static permittivity with the cell held is 11.7, and the stiffness against stretching is 47 GPa. A shear thickness vibration's k² is up to 0.2%, with the normal along (x, y, z) = (0.56, 0.00, 0.83). Its motion is along (x, y, z) = (−0.57, 0.00, 0.82), with an e of 0.07 C/m² in size and a stiffness at zero field of 25.7 GPa. The static permittivity along that normal is 13.2.", "In a film that its substrate holds in the plane, the transverse coefficient e₃₁,f, which is the charge on its faces for a stretch in the plane, is up to 0.10 C/m² in size, with the film's normal along (x, y, z) = (0.00, 0.78, 0.63). With that normal, e₃₁,f is +0.10 C/m² for a stretch along (x, y, z) = (0.00, −0.63, 0.78), against +0.01 for one across that. Of the +0.10, +0.01 comes from the electrons with the atoms held, and +0.09 from the atoms' shifts, to which the vibration at 195 cm⁻¹ (85% Na and 15% Se, by kinetic energy) gives +0.16. The harvesting figure e₃₁,f²/ε is up to 0.11 GPa, with the normal along (x, y, z) = (0.00, 0.80, 0.61), where the film's relative permittivity is 9.3.", "In size, the largest longitudinal d is 3.1 pC/N, along c. The largest voltage coefficient g of a plate with electrodes on its faces, which is d over the free crystal's permittivity, both along its normal, is 29.5 mV m/N, along c. The largest shear coefficient of any cut is 3.1 pC/N in size, with the field along (x, y, z) = (0.52, 0.00, 0.86), and the shear in a plane that contains the field. The hydrostatic coefficient, which is the polarisation that an equal pressure on all sides gives, is 3.0 pC/N in size. For a field along the polar axis, in whichever sense gives the larger result, the least of the three principal strain coefficients is −0.2 pC/N. That is no further from zero than its error of 0.8 pC/N, so its sign isn't settled.", "The remaining notes are on the crystal's structure and ground state.", "An estimate puts this formula's other structure higher. It rests on a stored DFT result in the DFT code's r²SCAN+rVV10, shifted by a fit to the scale of the DFT code's r²SCAN. Only the shift depends on a structure that a learned potential relaxed."]}, "run_times": {"this_property": ["r²SCAN DFPT Γ-point phonons, permittivity and Born charges with their ground state (10 atoms, 80 k-points, further k-points of its own for the field's response): 51 s on 16 vCPUs (AMD EPYC).", "r²SCAN single point with Berry-phase polarisation, 7 runs (10 atoms, 243 k-points): 36 to 63 s each on 4 vCPUs (Intel Xeon), summing to 6.2 min.", "Together these used 39 vCPU-minutes."]}}